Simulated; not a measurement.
{"formula": "InCl3", "space_group": "C2/m", "property": "Seebeck coefficient against doping and temperature", "of": {"carriers": "holes"}, "method": {"name": "Boltzmann equation at a constant relaxation time, on r²SCAN's bands with spin–orbit coupling and without rVV10", "program": "The DFT code and BoltzTraP2 26.3.1", "known_error": "In our only tests with gaps over 1 eV in r²SCAN, on three oxides and TiCoSb, whose gaps reach 2.2 eV, it fell short of all 14 measured coefficients, typically by a third."}, "notes": ["BoltzTraP2 interpolated the bands from 175 k-points that symmetry leaves distinct, and misses further points near the edges by about 2 meV.", "Each mass is that of one parabolic band with as many holes and the same conductivity or Seebeck coefficient.", "The values without an axis are for grains of all orientations side by side. In so low a symmetry the axes are the conductivity's principal ones, which are found anew at each doping and temperature.", "While one sign of carrier conducts, the coefficient depends on how the relaxation time changes with energy, and not on its length. The second set of values has scattering in proportion to the density of states, which in doped crystals missed measurements by more, nearly always falling short, and sometimes had the wrong sign.", "Doping only moves the Fermi level in the static crystal's bands, which is crude at 10²¹ per cm³. Phonon drag and polarons are left out, and whether the crystal can be so doped or so heated isn't calculated.", "The remaining notes are on the crystal's structure and ground state.", "The gap of a halide in r²SCAN+rVV10 is typically 25 to 35% too narrow, by our tests."], "caution": "Some of these results are doubtful; see the notes after them.", "values": {"net_doping_per_cm3": [1e+18, 1e+19, 1e+20, 1e+21], "seebeck_coefficient_microvolt_per_K": {"300 K": [717, 519, 327, 159], "600 K": [820, 622, 424, 232], "900 K": [866, 668, 470, 274]}, "seebeck_coefficient_with_scattering_by_density_of_states_microvolt_per_K": {"300 K": [598, 401, 210, 61], "600 K": [730, 532, 336, 153], "900 K": [800, 602, 404, 214]}, "seebeck_coefficient_by_axis_microvolt_per_K": {"best conducting": {"300 K": [710, 512, 318, 147], "600 K": [804, 606, 408, 215], "900 K": [848, 650, 451, 254]}, "second": {"300 K": [764, 566, 372, 191], "600 K": [848, 650, 452, 258], "900 K": [891, 692, 494, 297]}, "third": {"300 K": [702, 505, 317, 173], "600 K": [843, 645, 448, 259], "900 K": [893, 695, 497, 301]}}, "conductivity_over_relaxation_time_1e18_per_ohm_m_s": {"300 K": [0.008, 0.08, 0.78, 6.5], "600 K": [0.0048, 0.048, 0.48, 4.4], "900 K": [0.0036, 0.036, 0.35, 3.4]}, "conductivity_over_relaxation_time_by_axis_1e18_per_ohm_m_s": {"best conducting": {"300 K": [0.017, 0.17, 1.6, 13], "600 K": [0.0091, 0.091, 0.9, 8.1], "900 K": [0.0061, 0.061, 0.61, 5.7]}, "second": {"300 K": [0.0038, 0.038, 0.38, 3.7], "600 K": [0.0031, 0.031, 0.31, 2.9], "900 K": [0.0025, 0.025, 0.25, 2.5]}, "third": {"300 K": [0.0037, 0.037, 0.35, 2.7], "600 K": [0.0024, 0.024, 0.24, 2.2], "900 K": [0.002, 0.02, 0.2, 1.9]}}, "fermi_level_below_the_valence_band_top_eV": {"300 K": [-0.14, -0.08, -0.02, 0.05], "600 K": [-0.37, -0.25, -0.13, 0.0], "900 K": [-0.62, -0.44, -0.26, -0.07]}, "conductivity_mass_in_electron_masses": {"300 K": [3.5, 3.5, 3.6, 4.3], "600 K": [5.8, 5.8, 5.9, 6.4], "900 K": [7.9, 7.9, 8.0, 8.4]}, "seebeck_mass_in_electron_masses": {"300 K": [5.7, 5.7, 5.9, 6.6], "600 K": [6.3, 6.3, 6.3, 6.3], "900 K": [6.0, 6.0, 6.0, 5.9]}, "highest_power_factor_over_relaxation_time_1e10_W_per_m_K2_s": {"300 K": 16, "600 K": 24, "900 K": 25}, "doping_at_that_power_factor_per_cm3": {"300 K": 1e+21, "600 K": 1e+21, "900 K": 1e+21}, "seebeck_coefficient_at_that_power_factor_microvolt_per_K": {"300 K": 159, "600 K": 232, "900 K": 274}, "gap_of_these_bands_eV": 4.12}, "structure": {"cell": {"a": 6.413, "b": 11.092, "c": 6.277, "beta": 109.52}, "sites": [["In", "4g", 0, 0.1664, 0], ["Cl", "4i", 0.2269, 0, 0.2457], ["Cl", "8j", 0.2458, 0.1751, 0.758]], "relaxed_in": "r²SCAN+rVV10", "starting_structure": "a calculated one from the Materials Cloud three-dimensional crystals database, as copied in the data set Massive Atomic Diversity"}, "ground_state": {"method": "r²SCAN+rVV10", "program": "dft", "energy_above_hull_meV_per_atom": 0, "magnetic_order": "none"}, "notes_on_the_results": {"notes": ["The bands have a gap of 4.12 eV, against a gap of 4.12 eV without spin–orbit coupling.", "Within 0.3 eV of their top, the valence bands have maxima at the zone-boundary point k = (0, 1, 0) (one valley), at a point near k = (0.37, 0.99, −0.35) (2 valleys, 0.10 eV lower), at the zone-boundary point k = (0, 1, 0) (one valley, 0.16 eV lower), at the zone-boundary point k = (0, 0, 0.5) (one valley, 0.17 eV lower) and further off at other points. Here k is in the reciprocal axes of the conventional cell. Valleys with a barrier of under 15 meV between them count as one.", "The highest power factor is sought among the dopings of 10¹⁷ to 10²¹ per cm³ that give the coefficient the carriers' own sign, and leave the Fermi level within 0.5 eV of the gap. At 300, 600 and 900 K it is still rising at one of those limits."]}, "run_times": {"this_property": ["r²SCAN single point, 2 runs (8 atoms): 7 s (40 k-points) and 13 s (192 k-points) on 4 vCPUs (AMD EPYC).", "r²SCAN single point with band energies, 2 runs (8 atoms, 40 k-points): 9 s (bands at 20 k-points) and 17 s (bands at 118 k-points) on 4 vCPUs (AMD EPYC).", "r²SCAN+SOC single point with band energies, 3 runs (8 atoms, 40 k-points): from 7 s (bands at 18 k-points) to 18 s (bands at 134 k-points) on 16 vCPUs (AMD EPYC), summing to 36 s.", "BoltzTraP2, band interpolation and Boltzmann transport (8 atoms, 12 bands, 175 irreducible k-points): 5 s on 4 vCPUs (AMD EPYC).", "BoltzTraP2, band interpolation and search for valleys (8 atoms, 12 bands, 175 irreducible k-points): 3 s on 4 vCPUs (AMD EPYC).", "Together these used 13 vCPU-minutes."]}}